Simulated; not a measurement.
{"title": "A matched pair for the selective deposition of HfO₂: HfCp(NMe₂)₃, with thiophene as the inhibitor, on Ru(0001) and on HfO₂", "precursor": "HfCp(NMe₂)₃ [(cyclopentadienyl)tris(dimethylamido)hafnium]", "inhibitor": "thiophene", "series": ["Selective deposition: HfCp(NMe₂)₃ [(cyclopentadienyl)tris(dimethylamido)hafnium], after each inhibitor, on two surfaces. The first is bare Ru(0001), and the second is amorphous HfO₂ with 6.7 OH per nm²"], "method": "Plane-wave PAW DFT, on periodic slabs. Learned potentials quenched any glass and proposed the poses and paths, and r²SCAN+rVV10 refined the lowest, so it gives the structures, bond lengths and charges. The other functionals' energies are single points on those structures, with hybrids only where the slab has a gap. A lower pose or path may exist, and only a few sorts of first reaction were searched. On a layer those were up to three sorts at what is left of the surface, and one attack on the inhibitor.", "known_errors": "Such calculations failed our test of whether they predict a measured selectivity. A kinetic rule, which we fixed beforehand, turned their energies into a call of growth on one surface, on the other, or with no selectivity. It was right for 22 of 50 published cases (44%), where always saying “no selectivity” is right for 25. Of the 25 selective cases it got 6 and had 3 backwards, and it called 9 of the other 25 selective. Where all the functionals agreed it was right for 19 of 38. On 24 further cases it got 11, as does that same guess. This tests the slabs, the energies and that rule together, and says nothing of any one energy's accuracy. The simpler comparisons of rates that are given here weren't tested themselves, and neither they nor the methods' agreement should be read as a forecast of whether or where a film grows. Each surface is one small, ideal patch, which is taken to stay as it is. A rate is that of the most reactive site that was found, however scarce, so a face with few such sites can seem as reactive as one with many. Steps, grain boundaries, dirt, later reactions, the precursor's decomposition in the gas and the growth of nuclei are left out, so a ratio of first steps' rates isn't a film's selectivity. This method's transition states missed our check against measurements: r²SCAN+rVV10 put 18 of 19, mostly of small molecules on silicon and metals, lower against the gas than experiments do, and was off by 0.38 eV on average (76% of their mean size, or 3.7 decades in a rate at 250 °C), and rev-vdW-DF2 by 0.30 eV (59%). A second check judged r²SCAN+rVV10's mean errors by pass marks that we fixed beforehand. Its measurements are mostly of small molecules, and its desorptions mostly of weakly bound ones, near 200 K. The 55 free-energy barriers to desorption from metals were 22% off, mostly too high, which passes, but is no better than guessing one value for all (rev-vdW-DF2 was 30% off, mostly too low, and misses). Without Au and Ag r²SCAN+rVV10's error is 32%, which would miss. The 31 on bare oxides and graphite were 18% off, which passes (rev-vdW-DF2 was 29% off, and misses). The 20 prefactors of desorption were 1.5 decades off, mostly too high, which only just passes, but is no better than guessing one value for all. The 16 free-energy barriers to a first reaction on metals were 26% off, mostly too low, which misses (rev-vdW-DF2 was 26% off, mostly too low, and misses). The 14 free-energy barriers to a layer's decomposition on metals were 51% off, mostly too high, which misses, and is no better than guessing one value for all (rev-vdW-DF2 was 50% off, and misses). The worst was four times too high, in a perfect layer that left its fragments no free site, and 3 more layers gave no value. The 10 chances that a precursor reacts at a collision were 4.2 decades off, too high in 8, which misses, and is no better than guessing one value for all (rev-vdW-DF2 was 4.0 decades off, too high in 8, and misses). About half of those references are our estimates from the dose that saturates a face, whereas the calculation is for its best site. The 12 chances that H₂ or CH₄ reacts at a collision with a metal were 1.6 decades off, too high in 12, which passes (rev-vdW-DF2 was 1.0 decades off, too high in 10, and passes). The 43 full layers' densities were 27% off, which misses. On metals the outcome was right for 42 of 43 molecules that react on heating, and 18 of 27 that leave whole, which misses. Another 5 of its slowest cases hadn't ended. No rate was checked for a precursor of Mo, Ru or Hf, on a native oxide, or for any precursor on a layer.", "definitions": "Energies are electronic ones, in eV, with no zero-point term. A binding energy, a top and a reaction energy count from the surface and the molecule apart, and are negative where they lie lower. A reaction's top is its highest saddle, or what stands in for one, and its products may lie higher still. Its barrier is that top above the whole molecule's bound state, as it's given. No barrier was searched between that state and the gas or a path's start, so the desorption barrier is taken as the binding's size. A reaction's values are those of the site where its path was followed, and its product may lie lower at another. A table of the fastest reaction's rates takes each method's own fastest at each temperature. But on a layer each reaction's way in from the gas was followed too, and gives the top where it's the harder step. A star marks what is bound to the surface, and ·H a molecule or ligand that has taken up a hydrogen.", "rates": {"about": "Rates are by transition-state theory, from each named method's energies on r²SCAN+rVV10's structures, with a value for each temperature. The spread is the range of the methods' logarithms. rev-vdW-DF2 and optB88-vdW are close kin, so their agreement shows little. Gases are ideal, with their translation, rigid rotation, symmetry number and spin. Calculated vibrations are r²SCAN+rVV10's harmonic ones, of the whole molecule and of the surface's light atoms that it engages. A small imaginary one counts as real, and any under 50 cm⁻¹ is raised to that. Estimated vibrations come from a rule of ours, which turns a gas's rigid motions into soft vibrations and is fitted to calculated ones, so their prefactors are only typical ones. On 919 calculated states, most of them outside that fit, it misses the free energy's thermal part by 12% on average (about 13-fold in a rate at 280 °C), and by far more with bulky ligands, so it's shifted to match a like calculated state where there is one. For a bulky precursor that is bonded or reacting on an insulator's layer, that shift instead comes from fits of ours to how tightly its structure is held, made on about 4,000 calculated states. With each face left out in turn, they miss those states' thermal part by 5% on average (about threefold in a rate at 250 °C). They're less sure in the most crowded states, and at a top that is no saddle. On a conductor's layer the same fits are used, and are less sure, since they were made on insulators. They're corrected there by half of their mean miss on the clean face, for that precursor or else for others. Every site is taken to cover 0.2 nm², to match the calculated one, to ignore its neighbours and to trap each molecule that strikes it while it's empty. Desorption follows from that by detailed balance. “At once” marks a constant over kT/h, about 10¹³ s⁻¹, where this theory fails and no spread is given. A reaction's rate is how fast an unreacted site is converted for good, if that were its only reaction. A product can fall back until its by-product leaves, or until a further step uses it up, which is assumed to take a second. Only the time that a site spends unreacted is counted, so a rate can exceed that step's. An H atom that splits off an arriving molecule on a metal is assumed not to return. The rate includes the wait for a molecule, so it can't exceed the collisions, and methods that all reach that limit may still differ on the barrier. Tunnelling, other conformers and a weakly bound molecule's free gliding are left out, so the spread isn't the whole error. These are single steps on an ideal face, and not rates of growth.", "celsius": [150, 250, 350], "pressures_Pa": {"precursor": 10, "inhibitor": 100}}, "surfaces": {"Ru(0001)": {"is": "bare Ru(0001)", "work_function_eV": {"r²SCAN+rVV10": 5.15}}, "HfO₂": {"is": "amorphous HfO₂ with 6.7 OH per nm²", "note": "This is one patch of 1.2 nm² of one glass, whose sites differ from each other and from other patches'.", "slab's_band_edges_from_the_vacuum_eV": {"r²SCAN+rVV10": {"highest_filled": -5.69, "lowest_empty": -1.4}, "HSE06-D3(BJ)": {"highest_filled": -6.39, "lowest_empty": -1.07}}}}, "precursor_on_the_clean_surfaces": {"HfO₂": {"cell": "1.19 nm², 105 atoms before the gas, 1×1 k-points and 540 eV", "doubts": ["Some of these results are doubtful; see the notes after them."], "whole_molecule": {"held_by": "1 bond between its Hf and the face's O, 1 bond between its N and the face's Hf and 1 hydrogen bond between its N and the face's H", "shortest_distances_Å": {"its Hf to the face's O": 2.12, "its N to the face's Hf": 2.43, "its N to the face's H": 1.7}, "its_most_stretched_bond": "Hf–N, by 14%", "bader_charge_of_the_bound_molecule_e": 0.07, "binding_energy_eV": {"r²SCAN+rVV10": -1.75, "rev-vdW-DF2": -1.42, "optB88-vdW": -1.76, "HSE06-D3(BJ)": -1.78, "ωB97M-V": -1.88, "spread": "0.46 eV (26%)"}, "vibrations": "calculated"}, "fastest_reaction_by_r²SCAN+rVV10_at_250_C": {"equation": "O–H* + HfCp(NMe₂)₃ → O–Hf(C₅H₅)(NMe₂)₂* + HNMe₂", "doubts": ["Some of these results are doubtful; see the notes after them."], "sort": "exchange of its NMe₂ with the face's O–H", "lengths_at_its_top_Å": {"O–H, parting": 1.12, "H–N, forming": 1.45, "Hf–O, forming": 2.11}, "reaction_energy_with_the_by_product_in_the_gas_eV": {"r²SCAN+rVV10": -1.68, "rev-vdW-DF2": -1.4, "optB88-vdW": -1.63, "HSE06-D3(BJ)": -1.87, "ωB97M-V": -1.83, "spread": "0.47 eV (28%)"}, "the_same_with_the_product_settled_to_a_lower_form_which_the_rates_do_not_use_eV": {"r²SCAN+rVV10": -1.89, "rev-vdW-DF2": -1.62, "optB88-vdW": -1.85, "HSE06-D3(BJ)": -2.09, "ωB97M-V": -2.02, "spread": "0.47 eV (25%)"}, "desorption_barrier_of_the_by_product_eV": {"r²SCAN+rVV10": 0.79, "rev-vdW-DF2": 0.63, "optB88-vdW": 0.79, "HSE06-D3(BJ)": 0.6, "ωB97M-V": 0.87, "spread": "0.27 eV (34%)"}, "vibrations": "calculated", "log10_prefactor_per_second_at_250_C": 12.5, "notes_on_the_results": {"doubts": ["Another proposed path, which might be lower, came to nothing in DFT."]}}, "other_reactions": [{"equation": "HfCp(NMe₂)₃ → Hf(C₅H₅)(NMe₂)₂* + NMe₂*", "doubts": ["Some of these results are doubtful; see the notes after them."], "notes_on_the_results": {"doubts": ["No barrier was found.", "At 250 °C its product mostly falls back.", "Its path starts from a shallow minimum 1.08 eV above the bound molecule in r²SCAN+rVV10, so a molecule that has settled needs at least that much.", "On its path the molecule comes near its periodic image, so the values include that contact.", "Its reaction energy is that of a lower form of the product, to which no way was calculated."]}}, {"equation": "O–H* + HfCp(NMe₂)₃ → O–Hf(NMe₂)₃* + CpH", "doubts": ["Some of these results are doubtful; see the notes after them."], "r²SCAN+rVV10": {"reaction_energy_with_the_by_product_in_the_gas_eV": -0.36, "the_same_with_the_product_settled_to_a_lower_form_which_the_rates_do_not_use_eV": -1.19}, "notes_on_the_results": {"doubts": ["On its path the molecule comes near its periodic image, so the values include that contact."]}}], "notes_on_the_results": {"doubts": ["The face has rearranged under the bound molecule, in that 1 of its Hf–O bonds parted. The binding includes that, and no barrier to it was searched for."]}}}, "inhibitor_on_the_clean_surfaces": {"Ru(0001)": {"cell": "1.01 nm², 64 atoms before the gas, 3×3 k-points and 510 eV", "whole_molecule": {"held_by": "1 bond between its S and the face's Ru and 4 bonds between its C and the face's Ru", "shortest_distances_Å": {"its S to the face's Ru": 2.34, "its C to the face's Ru": 2.13}, "its_most_stretched_bond": "C–S, by 6%", "bader_charge_of_the_bound_molecule_e": -0.36, "binding_energy_eV": {"r²SCAN+rVV10": -2.95, "rev-vdW-DF2": -2.62, "optB88-vdW": -2.44, "spread": "0.51 eV (17%)"}, "vibrations": "calculated", "desorption": {"log10_prefactor_per_second_at_250_C": 18.3, "log10_rate_constant_per_second": {"r²SCAN+rVV10": [-16.3, -9.6, -5.2], "rev-vdW-DF2": [-12.4, -6.5, -2.5], "optB88-vdW": [-10.2, -4.7, -1.0], "spread": [6.1, 4.9, 4.2]}}}, "fastest_reaction_by_r²SCAN+rVV10_at_250_C": {"equation": "thiophene → C₄H₄S*, with its ring open", "sort": "scission of its C–S bond", "lengths_at_its_top_Å": {"C–S, parting": 1.97}, "bader_charge_of_the_gas's_atoms_at_its_end_e": -0.8, "barrier_eV": {"r²SCAN+rVV10": 0.24, "rev-vdW-DF2": 0.21, "optB88-vdW": 0.25, "spread": "0.04 eV (17%)"}, "top_eV": {"r²SCAN+rVV10": -2.72, "rev-vdW-DF2": -2.42, "optB88-vdW": -2.19, "spread": "0.53 eV (19%)"}, "reaction_energy_eV": {"r²SCAN+rVV10": -4.03, "rev-vdW-DF2": -3.63, "optB88-vdW": -3.39, "spread": "0.64 eV (16%)"}, "vibrations": "calculated", "log10_prefactor_per_second_at_250_C": 13.5}, "log10_rate_of_the_fastest_reaction_per_site_per_second": {"r²SCAN+rVV10": [5.4, 5.4, 5.4], "rev-vdW-DF2": [5.4, 5.4, 5.4], "optB88-vdW": [5.4, 5.4, 5.4], "spread": [0.0, 0.0, 0.0]}, "other_reactions": [{"equation": "thiophene → C₄H₃S* + H*, by C–H scission", "r²SCAN+rVV10": {"top_eV": -2.13, "reaction_energy_eV": -2.74}}]}, "HfO₂": {"cell": "1.19 nm², 105 atoms before the gas, 1×1 k-points and 540 eV", "whole_molecule": {"held_by": "no bond or hydrogen bond, going by distances", "shortest_distances_Å": {"its S to the face's Hf": 3.26}, "bader_charge_of_the_bound_molecule_e": 0.01, "binding_energy_eV": {"r²SCAN+rVV10": -0.78, "rev-vdW-DF2": -0.63, "optB88-vdW": -0.83, "HSE06-D3(BJ)": -0.97, "ωB97M-V": -0.86, "spread": "0.34 eV (44%)"}, "vibrations": "calculated", "desorption": {"log10_prefactor_per_second_at_250_C": 15.9, "log10_rate_constant_per_second": {"r²SCAN+rVV10": [7.9, 9.4, 10.4], "rev-vdW-DF2": [9.6, 10.9, 11.7], "optB88-vdW": [7.3, 9.0, 10.1], "HSE06-D3(BJ)": [5.7, 7.6, 9.0], "ωB97M-V": [6.9, 8.6, 9.8], "spread": [3.9, 3.3, 2.7]}}}, "reactions": "None was found, of the sorts that are searched."}}, "inhibitor_layers": {"Ru(0001)": {"form": "a layer of C₄H₄S from thiophene, held by S–Ru and C–Ru bonds (thiophene → C₄H₄S*)", "molecules_in_the_cell": 4, "molecules_per_nm2": 2.5, "height_Å": 2.9, "bonds_to_the_face": {"C–Ru": {"for_each_molecule": 5.2, "mean_Å": 2.15}, "S–Ru": {"for_each_molecule": 2.2, "mean_Å": 2.39}}, "share_of_the_face_hidden_from_above": 0.8, "widest_opening_from_above_Å": 3.0, "widest_opening_with_one_missing_Å": 3.6, "energy_of_adding_the_first_eV": {"r²SCAN+rVV10": -4.26, "rev-vdW-DF2": -3.84, "optB88-vdW": -3.59, "spread": "0.67 eV (16%)"}, "notes_on_the_results": {"doubts": ["With one more molecule, other bonds changed as DFT relaxed it, so a denser layer of further products may form."]}}, "HfO₂": {"no_layer": "No layer was built, since by r²SCAN+rVV10 the whole molecule leaves within a second even at 100 °C, and no reaction that was found would leave a lasting product within an hour at 1 kPa and up to 400 °C."}}, "precursor_on_a_full_layer": {"Ru(0001)": {"cell": "1.57 nm², with 136 atoms in the slab and its layer, 2×2 k-points and a cutoff of 510 eV", "not_searched": ["No attack on the inhibitor was searched, since none of the usual sorts suits it and this precursor."], "whole_molecule": {"held_by": "no bond or hydrogen bond, going by distances", "shortest_distances_Å": {"its H to an inhibitor's S": 2.81}, "height_of_its_Hf_above_the_undisturbed_layer's_highest_heavy_atom_Å": 3.2, "bader_charge_of_the_bound_molecule_e": -0.03, "binding_energy_eV": {"r²SCAN+rVV10": -1.0, "rev-vdW-DF2": -0.84, "optB88-vdW": -1.11, "spread": "0.27 eV (27%)"}, "vibrations": "estimated", "desorption": {"log10_prefactor_per_second_at_250_C": 19.1, "log10_rate_constant_per_second": {"r²SCAN+rVV10": [8.5, 10.6, 11.9], "rev-vdW-DF2": [10.5, 12.1, "at once"], "optB88-vdW": [7.2, 9.5, 11.0], "spread": [3.3, 2.6, null]}}}, "fastest_reaction_by_r²SCAN+rVV10_at_250_C": {"equation": "HfCp(NMe₂)₃ → C₁₁H₂₂HfN₃* + H*, by C–H scission", "doubts": ["Some of these results are doubtful; see the notes after them."], "sort": "scission of one of its C–H bonds", "lengths_at_its_top_Å": {"C–H, parting": 1.79}, "barrier_eV": {"r²SCAN+rVV10": 0.71, "rev-vdW-DF2": 0.77, "optB88-vdW": 0.89, "spread": "0.18 eV (25%)"}, "top_eV": {"r²SCAN+rVV10": -0.29, "rev-vdW-DF2": -0.06, "optB88-vdW": -0.22, "spread": "0.23 eV (79%)"}, "reaction_energy_eV": {"r²SCAN+rVV10": -0.39, "rev-vdW-DF2": -0.13, "optB88-vdW": -0.28, "spread": "0.26 eV (67%)"}, "vibrations": "estimated", "log10_prefactor_per_second_at_250_C": 11.7, "notes_on_the_results": {"doubts": ["By r²SCAN+rVV10 at 250 °C its H could return within a second, so its rate holds only if that H is carried off."]}}, "log10_rate_of_the_fastest_reaction_per_site_per_second": {"r²SCAN+rVV10": [1.1, 0.1, -0.5], "rev-vdW-DF2": [-1.7, -2.1, -2.4], "optB88-vdW": [0.1, -0.6, -1.1], "spread": [2.8, 2.2, 1.9]}, "other_reactions": [{"equation": "HfCp(NMe₂)₃ → Hf(C₅H₅)(NMe₂)₂* + NMe₂*", "r²SCAN+rVV10": {"top_eV": 1.26, "reaction_energy_eV": 0.66}, "notes_on_the_results": {"doubts": ["At 250 °C its product mostly falls back."]}}]}}, "precursor_on_a_layer_with_one_molecule_missing": {"Ru(0001)": {"cell": "1.57 nm², with 127 atoms in the slab and its layer, 2×2 k-points and a cutoff of 510 eV", "not_searched": ["No attack on the inhibitor was searched, since none of the usual sorts suits it and this precursor."], "whole_molecule": {"held_by": "bonding of its Hf to an inhibitor's S", "shortest_distances_Å": {"its Hf to an inhibitor's S": 3.19}, "height_of_its_Hf_above_the_undisturbed_layer's_highest_heavy_atom_Å": 2.5, "bader_charge_of_the_bound_molecule_e": 0.08, "binding_energy_eV": {"r²SCAN+rVV10": -1.26, "rev-vdW-DF2": -0.97, "optB88-vdW": -1.22, "spread": "0.29 eV (23%)"}, "vibrations": "estimated", "desorption": {"log10_prefactor_per_second_at_250_C": 20.3, "log10_rate_constant_per_second": {"r²SCAN+rVV10": [5.0, 8.0, 9.9], "rev-vdW-DF2": [8.6, 10.8, 12.3], "optB88-vdW": [5.5, 8.4, 10.3], "spread": [3.6, 2.8, 2.4]}}}, "fastest_reaction_by_r²SCAN+rVV10_at_250_C": {"equation": "HfCp(NMe₂)₃ → C₁₁H₂₂HfN₃* + H*, by C–H scission", "doubts": ["Some of these results are doubtful; see the notes after them."], "sort": "scission of one of its C–H bonds", "lengths_at_its_top_Å": {"C–H, parting": 1.54}, "barrier_eV": {"r²SCAN+rVV10": 0.36, "rev-vdW-DF2": 0.4, "optB88-vdW": 0.48, "spread": "0.12 eV (33%)"}, "top_eV": {"r²SCAN+rVV10": -0.9, "rev-vdW-DF2": -0.57, "optB88-vdW": -0.74, "spread": "0.33 eV (37%)"}, "reaction_energy_eV": {"r²SCAN+rVV10": -1.16, "rev-vdW-DF2": -0.85, "optB88-vdW": -1.04, "spread": "0.31 eV (27%)"}, "vibrations": "estimated", "log10_prefactor_per_second_at_250_C": 12.9, "notes_on_the_results": {"doubts": ["By r²SCAN+rVV10 at 250 °C its H could return within a second, so its rate holds only if that H is carried off."]}}, "log10_rate_of_the_fastest_reaction_per_site_per_second": {"r²SCAN+rVV10": [4.1, 4.1, 3.9], "rev-vdW-DF2": [3.9, 2.7, 1.8], "optB88-vdW": [4.1, 3.9, 3.1], "spread": [0.2, 1.4, 2.1]}, "other_reactions": [{"equation": "HfCp(NMe₂)₃ → Hf(C₅H₅)(NMe₂)₂* + NMe₂*", "r²SCAN+rVV10": {"reaction_energy_eV": -0.32}, "notes_on_the_results": {"doubts": ["It rises to its products, with no saddle.", "At 250 °C its product mostly falls back."]}}]}}, "comparison": {"about": "These are calculated steps on ideal slabs, and no forecast of whether or where a film grows, even where the methods agree. A rule that we built on such steps called 22 of 50 published cases of selective deposition rightly (44%), where always saying “no selectivity” gets 25. What follows comes from the same states as the rates above. The precursor's uptake is how often an empty site gains it for at least a second. Where the bound molecule stays that long, every collision is assumed to count, less any that a calculated saddle before that state turns back. Otherwise it's the collisions times the chance of its likeliest reaction that leaves its central atom there. It has a range where a product can fall back or carry that atom off, or where the whole molecule, if it ignored its neighbours, would fill most sites but leaves within a second, as the further step that uses that state up takes a second or no time. Where r²SCAN+rVV10 has a by-product leave within that second, its calculated exit is the further step, and gives no range. By our own criterion the inhibitor stays where a lone molecule takes the layer's form within 100 s at 100 Pa, and then can't return to the gas within a second. A form that loses an H to a metal, or an acidic one to a bare metallic nitride's N or a metal's adsorbed O (whose hop to the metal is assumed), stays instead unless it's over 0.2 eV uphill in free energy, with that H adsorbed or gone as H₂ at 0.1 Pa, and always where we lack the H's energy. The layer is then taken to be complete, unless heat removes one of its molecules, or takes one over the top of a scission on a metal (other than a β hydrogen's), within a second, which may only thin it, and the precursor then has no rate. Nor has it where a form that wouldn't last crosses such a top, or loses one of two fragments other than H, sooner than it returns to the gas. Otherwise, where no form stays the surface is taken to be clean, though a few molecules may still break there, and where only another form does, whose layer wasn't calculated, the precursor has no rate. A layer is full by our own cut-off on what a further molecule gains, and a missing molecule's site is as it was before the inhibitor came. Further bonds, cross-links and reactions of a molecule's leftover ligands are left out, and only a few sorts of loss were searched. A form that has given off a by-product is assumed not to return, though on a hydroxylated oxide it might, by taking a neighbouring OH's proton.", "the_inhibitor's_fate": {"Ru(0001)": {"note": "These leave out its decomposition, which has no calculated rate.", "r²SCAN+rVV10": ["stays unless it decomposes", "stays unless it decomposes", "stays unless it decomposes"], "rev-vdW-DF2": ["stays unless it decomposes", "stays unless it decomposes", "stays unless it decomposes"], "optB88-vdW": ["stays unless it decomposes", "stays unless it decomposes", "stays unless it decomposes, but may thin as its last molecule goes back"]}, "HfO₂": {"r²SCAN+rVV10": ["doesn't stay", "doesn't stay", "doesn't stay"], "rev-vdW-DF2": ["doesn't stay", "doesn't stay", "doesn't stay"], "optB88-vdW": ["doesn't stay", "doesn't stay", "doesn't stay"], "HSE06-D3(BJ)": ["doesn't stay", "doesn't stay", "doesn't stay"], "ωB97M-V": ["doesn't stay", "doesn't stay", "doesn't stay"]}}, "log10_of_the_precursor's_uptake_on_Ru(0001)_over_that_on_HfO₂": {"without the inhibitor": {"r²SCAN+rVV10": [0.0, 0.0, 0.0], "rev-vdW-DF2": [0.0, 0.0, 0.3], "optB88-vdW": [0.0, 0.0, 0.0], "spread": [0.0, 0.0, 0.3]}}, "at_250_C": {"the inhibitor": "By r²SCAN+rVV10, on Ru(0001) the inhibitor stays unless it decomposes, and on HfO₂ it doesn't stay. On Ru(0001) no rate is given for the layer's loss by heat or H₂O.", "without the inhibitor": "By r²SCAN+rVV10, on Ru(0001) the precursor binds by 3.5 eV and stays, and is assumed to be taken up at every collision, which is an upper limit, as any barrier on its way in is left out. On HfO₂ the precursor is taken up by reacting (O–H* + HfCp(NMe₂)₃ → O–Hf(C₅H₅)(NMe₂)₂* + HNMe₂), at about 10^4 s⁻¹. Its calculated uptake is within tenfold on the two by all 3 methods. It's over 1 s⁻¹ on both by all 3 methods."}}, "run_times": {"about": "Measured hours of all the calculations that this pair draws on, most of which other records share. A card is a GPU.", "programs": ["dft", "dft", "PET-MAD-S 1.6.0", "simple-dftd3 1.7"], "r²SCAN+rVV10": {"core_hours": 842.97, "card_hours": 0.13}, "rev-vdW-DF2": {"core_hours": 113.25}, "optB88-vdW": {"core_hours": 120.38}, "HSE06-D3(BJ)": {"core_hours": 7.62, "card_hours": 0.1}, "ωB97M-V": {"core_hours": 15.92, "card_hours": 0.22}, "searches, and other runs": {"core_hours": 346.59, "card_hours": 0.24}}}